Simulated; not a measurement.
{"formula": "BaPt2Bi2", "space_group": "I4/mmm", "property": "band gap", "method": {"name": "HSE06, without phonons or spin–orbit coupling, but for the values that name the coupling", "program": "dft", "known_error": "In our tests HSE06 closed several narrow gaps, of up to 0.3 eV, and an optical one of 0.75 eV. A zero can also be false where the real crystal has a lower symmetry."}, "structure": {"cell": {"a": 4.962, "c": 10.601}, "sites": [["Ba", "2a", 0, 0, 0], ["Pt", "4e", 0, 0, 0.3731], ["Bi", "4d", 0, 0.5, 0.25]], "relaxed_in": "r²SCAN+rVV10", "starting_structure": "a calculated one from the Alexandria database"}, "values": {"band_gap_eV": 0.0, "band_gap_with_spin_orbit_eV": 0.0}, "ground_state": {"method": "r²SCAN+rVV10", "program": "dft", "energy_above_hull_meV_per_atom": 75, "band_gap_eV": 0.0, "band_gap_with_spin_orbit_eV": 0.0, "magnetic_order": "none"}, "notes_on_the_results": {"notes": ["When HSE06 is made self-consistent with spin–orbit coupling, there is still no gap.", "The remaining notes are on the crystal's structure and ground state.", "The crystal lies 75 meV per atom above another structure of this formula, one built by analogy with a form of BaPd₂Bi₂, in space group P2_1/m.", "Spin–orbit coupling takes the ground state's density of states at the Fermi level from 0.45 to 0.56 per eV per atom."]}, "run_times": {"this_property": ["HSE06 single point with band energies (5 atoms, 147 k-points, bands at 11 k-points): 20 s on 16 vCPUs (AMD EPYC).", "r²SCAN+SOC single point with band energies (5 atoms, 200 k-points, with a search for the band edges over many further k-points): 6 s on 16 vCPUs (AMD EPYC).", "HSE06+SOC single point with band energies (5 atoms, 147 k-points, bands at 4 k-points): 78 s on 16 vCPUs (AMD EPYC).", "r²SCAN single point, 2 runs (5 atoms): 6 s (75 k-points) and 19 s (800 k-points) on 4 vCPUs (Intel Xeon).", "r²SCAN single point with band energies (5 atoms, 400 k-points, bands at 153 k-points): 27 s on 4 vCPUs (Intel Xeon).", "Together these used 31 vCPU-minutes."]}}